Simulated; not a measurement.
{"formula": "Ta4Ir5Al", "space_group": "Pmmm", "property": "Bader charges", "method": {"name": "r²SCAN, with Bader's analysis of the density", "program": "our DFT code", "known_error": "In our tests on over 100 crystals, our DFT code's and VASP's mean charges of an element differed by 0.01 e in the median, and by about 0.3 e at most, in perchlorates, where our DFT code's match a calculation with all the electrons."}, "notes": ["Sites are numbered by element in the order of the structure's list, and are given only where an element's atoms differ by 0.05 e or more.", "A Bader charge is not an oxidation state: in a salt it's usually smaller, and in an alloy it also counts how the atoms share the space.", "Our own script averages the atoms' charges, and gives any maximum of the density on a bond between two like atoms of a non-metal or metalloid to those atoms.", "Electrons between the atoms, as in an electride, count as an atom's unless the density has a maximum there.", "The values leave out spin–orbit coupling."], "structure": {"cell": {"a": 2.859, "b": 3.759, "c": 14.441}, "sites": [["Ta", "2q", 0, 0, 0.0996], ["Ta", "2q", 0, 0, 0.3035], ["Ir", "1f", 0.5, 0.5, 0], ["Ir", "2t", 0.5, 0.5, 0.2012], ["Ir", "2t", 0.5, 0.5, 0.4046], ["Al", "1c", 0, 0, 0.5]], "relaxed_in": "r²SCAN", "starting_structure": "a calculated one from the Alexandria database"}, "values": {"mean_charges_e": {"Ta": 1.36, "Ir": -1.48, "Al": 1.96}, "charges_of_unlike_sites_e": {"Ta1": 1.33, "Ta2": 1.39, "Ir1": -1.34, "Ir2": -1.34, "Ir3": -1.69}, "mean_basin_volumes_Å3": {"Ta": 12.6, "Ir": 19.8, "Al": 5.8}}, "ground_state": {"method": "r²SCAN", "program": "our DFT code", "energy_above_hull_meV_per_atom": 72, "magnetic_order": "none"}, "run_times": {"this_property": ["Our DFT code, r²SCAN single point with Bader charges (10 atoms, 594 k-points): 49 s on 4 vCPUs (Intel Xeon)."]}}